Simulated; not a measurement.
{"formula": "Sr2Ca6Ir", "space_group": "Fm-3m", "property": "phonon-limited electrical resistivity", "method": {"name": "Harmonic phonons and their coupling to the electrons by linear response in PBEsol, with spin–orbit coupling, and then the Boltzmann equation, whose result our own script scales to the converged plasma energy", "program": "dft", "known_error": "In our tests on 16 heavy metals it gave 0.6 to 1.3 times the measured resistivities, and typically 0.85 times."}, "notes": ["The mesh of phonons stands for a supercell 16 Å wide. The electrons' smearing of 0.4 eV, with which the phonons were calculated, can hide a weak charge-density wave. For the sums over the Fermi surface, the phonons and their coupling were interpolated onto a much denser mesh.", "The wire is a square one along an edge of the cubic cell, whose walls scatter every electron diffusely. Wires in other directions may differ: in our two tests on cubic metals, they gave up to 7% more in NiAl, and about twice as much in ReO₃.", "In our tests on 19 superconductors, which were without spin–orbit coupling, λ in PBEsol missed the value inferred from experiment by a factor of 1.4 on average.", "It's in PBEsol since we don't run r²SCAN's linear response with spin–orbit coupling."], "caution": "Some of these results are doubtful; see the notes after them.", "structure": {"cell": {"a": 11.437}, "sites": [["Sr", "8c", 0.25, 0.25, 0.25], ["Ca", "24e", 0.2421, 0, 0], ["Ir", "4a", 0, 0, 0]], "relaxed_in": "r²SCAN", "starting_structure": "a calculated one from the Alexandria database"}, "values": {"resistivity_300K_microohm_cm": 28, "resistivity_rise_300K_percent_per_K": 0.35, "resistivity_77K_microohm_cm": 5.8, "resistivity_of_8nm_wire_along_best_of_three_axes_300K_microohm_cm": 61, "current_weighted_mean_free_path_300K_nm": 12, "drude_lifetime_300K_fs": 32, "electronic_thermal_conductivity_by_wiedemann_franz_300K_W_per_m_K": 26, "plasma_energy_eV": 2.3, "root_mean_square_fermi_speed_1e6_m_per_s": 0.3, "states_of_both_spins_at_fermi_level_per_eV_per_atom": 0.9, "electron_phonon_coupling_lambda": 0.16, "transport_electron_phonon_coupling": 0.15, "phonon_energy_below_which_half_of_the_transport_coupling_lies_meV": 8.3, "phonon_energy_below_which_half_of_the_resistivity_at_77K_lies_meV": 7.0}, "ground_state": {"method": "r²SCAN", "program": "dft", "energy_above_hull_meV_per_atom": 17, "magnetic_order": "none", "kind_of_order_is_decided_in_this_method": false}, "notes_on_the_results": {"notes": ["The values aren't for the structure given, but for the one to which it relaxes again in PBEsol without spin–orbit coupling, where its volume is 5.3% smaller.", "In μΩ cm, the resistivity is 1207 times the transport coupling, λ_tr, over the square of the plasma energy in eV, times 0.98 for how fully 300 K excites the phonons, and times 0.85 for the rest: the current favours the states that scatter least, and the bands change within kT of the Fermi level. The rise with temperature and the value at 77 K are by Ziman's formula, which at 77 K lay 10 to 80% above the full Boltzmann equation in our tests.", "The mean free path isn't scaled to the converged plasma energy, and its convergence with the mesh for the Fermi surface wasn't checked. With an eighth of the points on the mesh for the Fermi surface, the resistivity comes out within 1%, and the wire's differs by under 1%. The density of states on the mesh for the Fermi surface is 5% above the converged one, so λ is probably about as much too high. The figure that is given for the states at the Fermi level is the converged one, and not the mesh's. The phonons' own mesh wasn't refined.", "The remaining notes are on the crystal's structure and ground state.", "The magnetic order is undecided, since the runs disagree on how the lowest states rank."]}, "run_times": {"this_property": ["PBEsol single point (9 atoms, 3×3×3 k-mesh): 6 s on 4 vCPUs (Intel Xeon).", "PBEsol relaxation, 2 runs (9 atoms): 16 s (5×5×5 k-mesh, 5 steps) and 16 s (7×7×7 k-mesh, 3 steps) on 4 vCPUs (Intel Xeon).", "PBEsol+SOC DFPT electron–phonon coupling with its ground state, Boltzmann resistivity and Eliashberg equations (9 atoms, 4×4×4 k-mesh, 2×2×2 q-mesh, 12×12×12 fine k- and q-mesh): 13 min on 60 vCPUs (Intel Xeon).", "Together these used 13 vCPU-hours."]}}